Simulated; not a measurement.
{"formula": "RbLiSeCl6", "space_group": "P312", "property": "effective masses", "method": {"name": "r²SCAN+rVV10 without spin–orbit coupling or phonons, as the bare bands' conductivity masses, averaged over each edge's carriers at 300 K", "program": "The DFT code and BoltzTraP2 26.3.1"}, "notes": ["A carrier's mass is the harmonic mean over directions.", "The distance to the next band is the least at one k-point, among the states within 0.1 eV of the edge.", "Coordinates of k are in the reciprocal axes of the conventional cell.", "The remaining notes are on the crystal's structure and ground state.", "The gap of a halide in r²SCAN+rVV10 is typically 25 to 35% too narrow, by our tests."], "caution": "Some of these results are doubtful; see the notes after them.", "structure": {"cell": {"a": 6.397, "c": 7.25}, "sites": [["Rb", "1a", 0, 0, 0], ["Li", "1d", "1/3", "2/3", 0.5], ["Se", "1f", "2/3", "1/3", 0.5], ["Cl", "6l", 0.3725, 0.0129, 0.6929]], "relaxed_in": "r²SCAN+rVV10", "starting_structure": "a calculated one from the Alexandria database"}, "values": {"electron_mass_mₑ": 4.3, "electron_masses_by_direction_mₑ": {"in the ab plane": 5.9, "along c": 2.9}, "electron_density_of_states_mass_mₑ": 6.4, "effective_density_of_conduction_states_at_300_K_per_cm3": 4.1e+20, "conduction_bottom_at": "near k = (0.34, 0.31, 0.28)", "distance_to_the_next_conduction_band_eV": 0.1, "hole_mass_mₑ": 21, "hole_masses_by_direction_mₑ": {"in the ab plane": 17, "along c": 36}, "hole_density_of_states_mass_mₑ": 26, "effective_density_of_valence_states_at_300_K_per_cm3": 3.3e+21, "valence_top_at": "near k = (0.19, 0.14, 0.5)", "distance_to_the_next_valence_band_eV": 0.24}, "ground_state": {"method": "r²SCAN+rVV10", "program": "dft", "energy_above_hull_meV_per_atom": 68, "magnetic_order": "none"}, "notes_on_the_results": {"on_the_method": {"known_error": "We have no test on bands as narrow as its electrons' and holes', whose masses depend strongly on the functional, and whose real carriers often hop as small polarons."}}, "run_times": {"this_property": ["r²SCAN+rVV10 single point with band energies, 2 runs (9 atoms, 4×4×4 k-mesh): 9 s (bands at 2 k-points) and 21 s (bands at 40 k-points) on 4 vCPUs (Intel Xeon).", "r²SCAN+rVV10 single point with band energies, 3 runs (9 atoms, 4×4×4 k-mesh): from 8 s to 21 s (both of those: bands at 320 k-points) on 16 vCPUs, summing to 43 s.", "BoltzTraP2, band interpolation and Boltzmann transport (9 atoms, 8 bands, 239 irreducible k-points): 4 s on 4 vCPUs (AMD EPYC).", "Together these used 14 vCPU-minutes."]}}